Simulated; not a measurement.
{"formula": "Ba(N3)2", "space_group": "P2_1/m", "property": "relaxed structure and ground state", "method": {"name": "r²SCAN+D3", "program": "dft", "in_general": "The crystal is relaxed with density functional theory in a plane-wave PAW code, using r²SCAN+D3, with spin. That is r²SCAN, a meta-GGA functional, with the D3(BJ) correction for dispersion forces. DFT starts from a learned potential's guess (PET-MAD or PET-OMat) where that lies near the starting structure, and from the starting structure too where the guess goes far. A few collinear magnetic orders are tried wherever a moment survives, and the relaxation keeps the starting symmetry unless such an order lowers it. All this is at 0 K, for perfectly ordered crystals, without zero-point energy, spin–orbit coupling or a Hubbard U. D3 adds an attraction between pairs of atoms, whose strength goes by their elements and their numbers of neighbours. It is used with Becke–Johnson damping and without its three-body term. D4 has one, but its pair terms differ too, since they depend on charges and have other fitted numbers. In the binding between layers, chains or molecules, that difference outweighed the triples in about half of 38 crystals that we compared. For some elements the pairs' strength can change abruptly with the number of neighbours, which put steps of up to 75 meV per atom in the energies of their measured crystals as we scaled the cells. Such steps turned up with Cr, Mn, Fe, Co, Ni, Ge, Mo, Tc, Ru, Pd, In, Sn, W, Re, Tl and Pb, though seldom with some of them.", "caveats": ["r²SCAN makes azides too stable beside N₂. In our tests without dispersion, 11 metal azides all came out below their measured formation enthalpies (Gray and Waddington, 1956, Proc. R. Soc. Lond. A 235, 106), by 0.5 to 1.1 eV for each N₃ group. So an azide can seem stable though the real one would release energy by giving off N₂."]}, "notes": ["r²SCAN makes azides too stable beside N₂. In our tests without dispersion, 11 metal azides all came out below their measured formation enthalpies (Gray and Waddington, 1956, Proc. R. Soc. Lond. A 235, 106), by 0.5 to 1.1 eV for each N₃ group. So an azide can seem stable though the real one would release energy by giving off N₂."], "values": {"volume_Å3_per_atom": 16.04, "density_g_per_cm3": 3.27, "formation_energy_eV_per_atom": -0.278, "band_gap_eV": 4.25, "least_direct_gap_eV": 4.25, "magnetic_order": "none"}, "structure": {"cell": {"a": 5.436, "b": 4.362, "c": 9.599, "beta": 99.34}, "sites": [["Ba", "2e", 0.1715, 0.25, 0.2171], ["N", "2e", 0.1385, 0.25, 0.9035], ["N", "2e", 0.3513, 0.25, 0.8927], ["N", "2e", 0.5627, 0.25, 0.8847], ["N", "2e", 0.708, 0.25, 0.3331], ["N", "2e", 0.7416, 0.25, 0.4569], ["N", "2e", 0.7747, 0.25, 0.581]], "relaxed_in": "r²SCAN+D3", "starting_structure": "a measured one from the Crystallography Open Database", "before_relaxation": {"space_group": "P2_1/m", "cell": {"a": 5.448, "b": 4.399, "c": 9.613, "beta": 99.64}, "sites": [["Ba", "2e", 0.1712, 0.25, 0.2179], ["N", "2e", 0.1389, 0.25, 0.9044], ["N", "2e", 0.3509, 0.25, 0.8921], ["N", "2e", 0.562, 0.25, 0.8822], ["N", "2e", 0.7114, 0.25, 0.3358], ["N", "2e", 0.7412, 0.25, 0.4589], ["N", "2e", 0.7743, 0.25, 0.5831]]}}, "measured": ["Measured at an unlisted temperature: a = 5.448 Å, b = 4.399 Å, c = 9.613 Å and β = 99.64° (Reckeweg and Simon, Zeitschrift für Naturforschung B 58, 1097, 2003; COD 7222769). The relaxed volume is 1.1% smaller. In the measured cell, the relaxed fractional coordinates put every atom within 0.03 Å of its measured place."], "notes_on_the_results": {"notes": ["Relaxed Ba(N₃)₂: space group P2_1/m, 14 atoms in the primitive cell, 16.04 Å³ per atom, 3.27 g/cm³", "Neighbours: Ba has 9 N at 2.87 to 2.99 Å [1 more N at 3.41 Å]. N1 has 1 N at 1.18 Å and 3 Ba (2 at 2.88 and 1 at 2.99 Å). N2 and N5 have 2 N at 1.16 to 1.18 Å (179 to 180° apart). N3, N4 and N6 have 1 N at 1.16 to 1.18 Å and 2 Ba at 2.87 to 2.95 Å.", "Formation energy: −0.278 eV per atom, from bcc Ba (space group Im-3m) and N₂ molecules.", "Magnetism: no moments survive from a start with parallel spins.", "Band gap (r²SCAN+D3): 4.25 eV, direct, at Γ."]}, "run_times": {"this_calculation": ["r²SCAN+D3 single point, 2 runs (14 atoms): 10 s (180 k-points) and 30 s (48 k-points, spin-polarised) on 4 vCPUs.", "r²SCAN+D3 relaxation (14 atoms, 48 k-points, 9 steps): 15 s on 16 vCPUs (AMD EPYC).", "r²SCAN+D3 single point with band energies (14 atoms, 48 k-points, bands at 102 k-points): 5 s on 16 vCPUs (AMD EPYC).", "r²SCAN+D3 single point with band energies (14 atoms, 48 k-points, bands at 5 k-points): 6 s on 4 vCPUs (Intel Xeon).", "s-dftd3, D3 dispersion energies at several volumes (14 atoms): 1 s on 4 vCPUs (AMD EPYC).", "Together these used 8.5 vCPU-minutes."]}}